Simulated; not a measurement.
{"formula": "Ni3Cu3Zn2", "space_group": "Pmmm", "property": "plasma frequency and Fermi velocity", "method": {"name": "r²SCAN", "program": "The DFT code and BoltzTraP2 26.3.1", "known_error": "In our tests on 28 metals, its plasma frequencies missed the measured ones by 13% in the median and were mostly too high, most of all in the magnets Fe and FeSn, at 1.7 and 2.6 times the measured."}, "notes": ["BoltzTraP2 interpolated the bands from 950 irreducible k-points. The sums over the Fermi surface are at 300 K, without spin–orbit coupling. The plasma frequency is Drude's, unscreened. All electrons are taken to have one mean free path λ, which isn't calculated. Correlations that make electrons heavier are left out."], "values": {"plasma_frequency_eV": 5.21, "rms_fermi_velocity_1e5_m_per_s": 5.55, "resistivity_times_mean_free_path_1e-16_ohm_m2": 10.6, "lowest_plasma_frequency_eV": 4.6, "highest_plasma_frequency_eV": 5.6, "resistivity_times_mean_free_path_along_best_axis_1e-16_ohm_m2": 9.61, "resistivity_times_mean_free_path_along_worst_axis_1e-16_ohm_m2": 12.8}, "structure": {"cell": {"a": 3.583, "b": 3.66, "c": 6.93}, "sites": [["Ni", "1a", 0, 0, 0], ["Ni", "1c", 0, 0, 0.5], ["Ni", "1f", 0.5, 0.5, 0], ["Cu", "1h", 0.5, 0.5, 0.5], ["Cu", "2r", 0, 0.5, 0.2477], ["Zn", "2s", 0.5, 0, 0.2455]], "relaxed_in": "r²SCAN", "starting_structure": "a calculated one from the Alexandria database"}, "ground_state": {"method": "r²SCAN", "program": "dft", "energy_above_hull_meV_per_atom": 14, "magnetic_order": "none"}, "notes_on_the_results": {"notes": ["The plasma frequency is 5.60 eV along c, 5.37 along a and 4.60 along b, with a root mean square of 5.21. On their own k-mesh, these sums have 0.38 states per eV and atom at the Fermi level.", "The resistivity times λ is 9.61 × 10⁻¹⁶ Ω m² along c, 9.91 along a and 12.8 along b, with a harmonic mean of 10.6."]}, "run_times": {"this_property": ["r²SCAN single point with band energies (8 atoms, 486 k-points, bands at 150 k-points): 19 s on 4 vCPUs (AMD EPYC).", "r²SCAN single point with band energies, 4 runs (8 atoms, 486 k-points): from 12 s (bands at 364 k-points) to 15 s (bands at 950 k-points) on 16 vCPUs (AMD EPYC), summing to 52 s.", "BoltzTraP2, band interpolation and Boltzmann transport, 3 runs (8 atoms, 7 bands): from 9 s (150 irreducible k-points) to 10 s (950 irreducible k-points) on 4 vCPUs (AMD EPYC), summing to 28 s.", "Together these used 17 vCPU-minutes."]}}